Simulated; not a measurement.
{"formula": "BaPdPtSn", "space_group": "R3m", "property": "band gap", "method": {"name": "HSE06, without phonons or spin–orbit coupling", "program": "dft", "known_error": "In our tests HSE06 closed several narrow gaps, of up to 0.3 eV, and an optical one of 0.75 eV. A zero can also be false where the real crystal has a lower symmetry."}, "values": {"band_gap_eV": 0.0, "band_gap_with_spin_orbit_eV": null}, "structure": {"cell": {"a": 4.616, "c": 16.836}, "sites": [["Ba", "3a", 0, 0, 0], ["Pd", "3a", 0, 0, 0.1951], ["Pt", "3a", 0, 0, 0.803], ["Sn", "3a", 0, 0, 0.4968]], "relaxed_in": "r²SCAN", "starting_structure": "a calculated one from the Alexandria database"}, "ground_state": {"method": "r²SCAN", "program": "dft", "energy_above_hull_meV_per_atom": 30, "band_gap_eV": 0.0, "band_gap_with_spin_orbit_eV": 0.0, "magnetic_order": "none"}, "notes_on_the_results": {"notes": ["HSE06 with spin–orbit coupling wasn't run, since so plain a metal would have no gap with it either."]}, "run_times": {"this_property": ["HSE06 single point with band energies (4 atoms, 196 k-points, bands at 8 k-points): 26 s on 16 vCPUs (AMD EPYC)."]}}